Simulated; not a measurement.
{"material": "amorphous Sb₃₉Te₆₁", "nominal_atomic_percent": {"Sb": 39.0, "Te": 61.0}, "how_its_cells_were_made": "A learned potential (a NEP) cooled 6 melts of about 100 atoms (starting temperature 1200 K) at 2.1 to 6.3 K/ps, under 0.3 GPa, and another, PET-MAD, annealed them. VASP, in r²SCAN+rVV10 without spin, then relaxed each glass's atoms and volume at 0 K. The melts were cooled under a load, which was chosen to bring six trial glasses near their measured densities. So fast a quench leaves more disorder than a real glass has, and the composition may really crystallise or unmix.", "cells": 6, "density": {"method": "The volume that VASP's r²SCAN+rVV10 gave after the learned potential's quench.", "known_error": "It was about 4% under the measured density in 32 chalcogenide glasses and films.", "g_per_cm3": 5.85}, "thermal_conductivity": {"method": "Calculated by the harmonic theory of Allen and Feldman, in r²SCAN+rVV10 without spin, by our plane-wave PAW DFT code. That relaxed each cell's atoms again at its volume, to 0.003 eV/Å, and found its force constants by perturbation theory, at 300 eV and Γ. They were interpolated to 4×4×4 wavevectors, with the long-ranged forces of the Born charges. Those forces are left out in cells 1, 2 and 4, and the levels there are smeared by 0.05 eV. A mode's diffusivity sums its couplings to the others by the heat flux, and we gave that sum's delta function a Gaussian's standard deviation of 0.25 to 0.27 meV, which is four spacings of the lower half of the modes. The modes have Bose–Einstein statistics, and the structure is frozen at every temperature. Anharmonicity, the long free paths of sound waves, any electrons' heat and a film's interfaces are left out.", "known_error": "It usually reads low, and it failed its check on changes. For about 35 chalcogenide glasses and films at room temperature, it gave a median of about 0.75 of the measured value, and 0.6 to 1.15 for eight in ten. Most bulk selenides read about 0.7, as did Ge₂Sb₂Te₅, the best-measured film, while one laboratory's films and two Te-rich glasses mostly read high. It followed the changes among bulk Ge–Ga–Se glasses, but among like tellurides it did worse than assuming none. Other temperatures are unchecked, and many such glasses soften or crystallise below 600 K.", "numerical_tests": "In tests on about ten chalcogenide cells, another k-point moved the value at 300 K by up to 4%, and the recommended 500 eV by about 1% at most. Leaving out the Born charges' forces lowered it by 2 to 6%. VASP's force constants, with our own sum, gave 7% more in one cell. Twice the atoms moved GeSe₂'s by −1 ± 3%.", "cautions": ["Some of these results are doubtful; see the notes after them."], "at_300_k_w_per_m_k": 0.161, "its_standard_error_over_the_cells": 0.003, "by_cell_at_300_k_w_per_m_k": {"1": 0.157, "2": 0.176, "3": 0.162, "4": 0.155, "5": 0.164, "6": 0.155}, "thermal_diffusivity_at_300_k_mm2_per_s": 0.141, "by_temperature_w_per_m_k": {"100 K": 0.151, "150 K": 0.157, "200 K": 0.16, "250 K": 0.161, "300 K": 0.161, "400 K": 0.162, "500 K": 0.162, "600 K": 0.163}, "notes_on_the_results": {"cautions": ["In cells 1, 2 and 3, some interpolated modes away from Γ are imaginary, and are left out.", "Cell 2: Its response to a field was very uneven, or off by over 10% by the program's estimate, so it was run again without the field."]}}, "minimum_thermal_conductivity": {"method": "Cahill and Pohl's formula, for comparison, with the speeds of sound from Voigt's averages of VASP's r²SCAN+rVV10 elastic constants. For those a learned potential proposed how the ions follow a strain.", "known_error": "It reads high. For about 35 chalcogenides, the value at 300 K was a median 1.3 times the measured one, and 1.1 to 2.1 for eight in ten. Such cells' Young's moduli average about 14% under the measured ones, so the speeds are probably a little low.", "longitudinal_and_transverse_speeds_km_per_s": [2.22, 1.18], "at_300_k_w_per_m_k": 0.23, "at_high_temperature_w_per_m_k": 0.24}, "thermodynamics": {"method": "Our harmonic sums over the same r²SCAN+rVV10 modes of our DFT code, at constant volume.", "known_error": "They weren't checked against measurements. They leave out anharmonicity, expansion, the glass transition and the configurational entropy.", "heat_capacity_j_per_g_k": {"100 K": 0.169, "150 K": 0.184, "200 K": 0.19, "250 K": 0.193, "300 K": 0.195, "400 K": 0.197, "500 K": 0.197, "600 K": 0.198}, "vibrational_entropy_at_300_k_j_per_k_and_mole_of_atoms": 50.9, "zero_point_energy_mev_per_atom": 16.6}, "vibrations": {"method": "Our sums over the same harmonic r²SCAN+rVV10 modes and Allen–Feldman diffusivities of our DFT code, with the cells pooled. A participation ratio is 1 where all atoms share a mode's energy equally.", "known_error": "They weren't checked against measurements. In four cells of various glasses, VASP's wavenumbers agreed within about 5 cm⁻¹ (root mean square). So small a cell describes the lowest band poorly, and overstates a localised mode's participation ratio.", "columns": ["per cent of the modes", "their mean diffusivity in mm²/s", "per cent of the conductivity at 300 K", "their mean participation ratio at Γ", "per cent of the infrared intensity at Γ, by the Born charges of cells 3, 5 and 6"], "by_wavenumber_per_cm": {"0 to 20": [3.9, 0.518, 14.5, 0.43, 1.2], "20 to 40": [13.6, 0.266, 26.2, 0.53, 7.1], "40 to 60": [17.4, 0.186, 23.3, 0.5, 9.8], "60 to 80": [15.4, 0.136, 14.9, 0.45, 14.5], "80 to 100": [10.1, 0.092, 6.7, 0.29, 14.7], "100 to 120": [7.2, 0.062, 3.2, 0.18, 19.9], "120 to 140": [9.5, 0.066, 4.4, 0.27, 16.6], "140 to 160": [13.4, 0.053, 4.9, 0.28, 12.1], "160 to 180": [9.2, 0.032, 2.0, 0.2, 4.0], "180 to 200": [0.2, 0.0, 0.0, 0.03, 0.1]}}, "dielectric_response": {"method": "Perturbation theory in r²SCAN+rVV10 by our DFT code, on one shifted k-point, with the ions' part from the harmonic modes at Γ. One soft mode can dominate that part in a cell, so these are medians over cells 3, 5 and 6.", "known_error": "These weren't checked against measurements, and defect levels in a quenched cell's gap can inflate them. In 99 chalcogenide cells the electronic constant was a median 6% above that of a method in VASP, and the static one 9%. In cells 3, 5 and 6, the program warned that the k-points may be too few for this response.", "electronic_dielectric_constant": 21.1, "static_dielectric_constant": 66.7, "mean_born_charges_e": {"Sb": 3.44, "Te": -2.22}}, "notes_on_the_results": {"remarks": ["6 of the 6 melts showed Bragg peaks at first, and ended amorphous only when cooled again, faster."]}, "run_times": ["r²SCAN+rVV10 relaxation, perturbation theory and Allen–Feldman sums in our DFT code, 3 runs (98 to 102 atoms): 3,044 to 3,452 s each on 16 vCPUs (AMD EPYC).", "r²SCAN+rVV10 relaxation, perturbation theory with a field and Allen–Feldman sums in our DFT code, 4 runs (98 to 102 atoms): 2,909 to 3,683 s each on 16 vCPUs (AMD EPYC)."]}